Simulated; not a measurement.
{"formula": "Zr4NiGe", "space_group": "I422", "property": "electric field gradients and quadrupole couplings", "method": {"name": "r²SCAN", "program": "our DFT code", "known_error": "In our tests on 74 crystals, 83 quadrupole couplings of various elements lay typically 10% from the measured ones, and within 25% four times in five, though small ones can be far off."}, "notes": ["The gradients are for atoms at rest. Vzz is the tensor's principal value of largest size. A coupling is the size of eQVzz/h, for the isotope's tabulated quadrupole moment Q (Stone, IAEA, INDC(NDS)-0833, 2021).", "The gradient at Ni is less sure than the known error says. In our repeats of gradients over 0.3 × 10²¹ V/m² that passed our other checks, our DFT code's and VASP's sizes differed by over a quarter at 17 of 48 sites of Ni and 12 of 44 of Ir, against 4% of all others."], "caution": "Some of these results are doubtful; see the notes after them.", "structure": {"cell": {"a": 6.528, "c": 5.427}, "sites": [["Zr", "8j", 0.1594, 0.6594, 0.25], ["Ni", "2a", 0, 0, 0], ["Ge", "2b", 0, 0, 0.5]], "relaxed_in": "r²SCAN", "starting_structure": "a calculated one from the Alexandria database"}, "values": {"sites": {"Zr": {"Vzz_1e21_V_per_m2": 7.16, "asymmetry": 0.63, "isotope": "91Zr", "quadrupole_coupling_size_MHz": 30.5, "highest_NQR_line_MHz": 8.58}, "Ni": {"Vzz_1e21_V_per_m2": -1.83, "asymmetry": 0.0, "isotope": "61Ni", "quadrupole_coupling_size_MHz": 7.17, "highest_NQR_line_MHz": 3.58}, "Ge": {"Vzz_1e21_V_per_m2": 9.5, "asymmetry": 0.0, "Vzz_axis": "along c (towards a neighbouring Ni)", "isotope": "73Ge", "quadrupole_coupling_size_MHz": 45.0, "highest_NQR_line_MHz": 7.5}}}, "ground_state": {"method": "r²SCAN", "program": "our DFT code", "energy_above_hull_meV_per_atom": 46, "magnetic_order": "none"}, "notes_on_the_results": {"notes": ["By Löwdin's projections, Ge's p orbital along the axis of Vzz holds 1.05 electrons, and the two across it 1.13 each on average. These counts move charge from anions to cations, so they compare only between sites with like neighbours, and to about 0.03 electron. In our tests an imbalance of under 0.2 electron followed the gradient poorly.", "At Zr and Ni, a coarser mesh of k-points may change the gradient by up to a quarter, or by 0.04 × 10²¹ V/m² where it is small."]}, "run_times": {"this_property": ["Our DFT code, r²SCAN single point with electric field gradients (6 atoms, 15×15×15 k-mesh): 19 s on 16 vCPUs (AMD EPYC).", "Our DFT code, r²SCAN single point with electric field gradients (6 atoms, 12×12×12 k-mesh): 33 s on 4 vCPUs (AMD EPYC).", "Our DFT code, r²SCAN single point (6 atoms, 9×9×9 k-mesh): 23 s on 4 vCPUs (AMD EPYC).", "Together these used 8.8 vCPU-minutes."]}}